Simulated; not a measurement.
{"formula": "CaGaSbO5", "space_group": "C2/c", "property": "infrared spectrum", "method": {"name": "r²SCAN, from the harmonic vibrations at Γ and the Born charges", "program": "dft", "known_error": "In our tests of r²SCAN on 200 measured infrared and Raman lines of 41 crystals, half of the frequencies were within 1.6% and nine in ten within 7%, soft ones worst, but no intensity was compared with a measurement."}, "notes": ["By symmetry, the optical modes are 9Ag + 12Bg, seen in Raman spectra alone; and 11Au + 13Bu, seen in infrared spectra alone.", "Only a few kinds of bond are examined in naming a mode's motion, so it may also stretch others.", "The lines are at their harmonic, transverse frequencies. Stability away from Γ wasn't calculated. Intensities are areas, averaged over directions and for a mole of the formula as it's written. A relative one has the largest as 100, and is null where symmetry forbids the line. Brackets give the direction of the field that is absorbed. Only the main shares of the kinetic energy are given.", "The values leave out spin–orbit coupling.", "The remaining notes are on the crystal's structure and ground state.", "The gap in r²SCAN is typically 20 to 30% too narrow, by our tests."], "values": {"infrared_active_lines": 24, "strongest_line_cm-1": 710, "its_intensity_km_per_mol": 852, "total_intensity_km_per_mol": 5374, "highest_polar_longitudinal_frequency_cm-1": 815, "lines": [{"frequency_cm-1": 59, "symmetry": "Bg", "relative_intensity": null, "raman_active": true, "kinetic_energy": "Ca 60%, O 37%"}, {"frequency_cm-1": 86, "symmetry": "Bu (⊥ b)", "relative_intensity": 14, "raman_active": false, "kinetic_energy": "Ca 79%"}, {"frequency_cm-1": 113, "symmetry": "Bg", "relative_intensity": null, "raman_active": true, "kinetic_energy": "O 38%, Ga 35%, Ca 27%"}, {"frequency_cm-1": 132, "symmetry": "Bu (⊥ b)", "relative_intensity": 0, "raman_active": false, "kinetic_energy": "Sb 49%, O 32%"}, {"frequency_cm-1": 136, "symmetry": "Ag", "relative_intensity": null, "raman_active": true, "kinetic_energy": "O 50%, Ga 30%, Ca 20%"}, {"frequency_cm-1": 144, "symmetry": "Au (∥ b)", "relative_intensity": 0, "raman_active": false, "kinetic_energy": "Sb 53%, O 35%"}, {"frequency_cm-1": 155, "symmetry": "Bg", "relative_intensity": null, "raman_active": true, "kinetic_energy": "O 54%, Ga 32%"}, {"frequency_cm-1": 185, "symmetry": "Bu (⊥ b)", "relative_intensity": 6, "raman_active": false, "kinetic_energy": "Ga 38%, Sb 24%, Ca 20%"}, {"frequency_cm-1": 192, "symmetry": "Bg", "relative_intensity": null, "raman_active": true, "kinetic_energy": "O 46%, Ga 45%"}, {"frequency_cm-1": 209, "symmetry": "Bu (⊥ b)", "relative_intensity": 4, "raman_active": false, "kinetic_energy": "Ga 43%, O 42%"}, {"frequency_cm-1": 226, "symmetry": "Ag", "relative_intensity": null, "raman_active": true, "kinetic_energy": "O 54%, Ga 40%"}, {"frequency_cm-1": 234, "symmetry": "Bu (⊥ b)", "relative_intensity": 26, "raman_active": false, "kinetic_energy": "Ca 40%, O 36%, Sb 20%"}, {"frequency_cm-1": 234, "symmetry": "Au (∥ b)", "relative_intensity": 9, "raman_active": false, "kinetic_energy": "O 57%, Ga 27%"}, {"frequency_cm-1": 236, "symmetry": "Bg", "relative_intensity": null, "raman_active": true, "kinetic_energy": "Ca 80%"}, {"frequency_cm-1": 242, "symmetry": "Au (∥ b)", "relative_intensity": 12, "raman_active": false, "kinetic_energy": "Sb 54%, O 26%, Ca 19%"}, {"frequency_cm-1": 267, "symmetry": "Ag", "relative_intensity": null, "raman_active": true, "kinetic_energy": "Ca 69%, O 31%"}, {"frequency_cm-1": 273, "symmetry": "Bu (⊥ b)", "relative_intensity": 55, "raman_active": false, "kinetic_energy": "O 74%, Sb 18%"}, {"frequency_cm-1": 281, "symmetry": "Au (∥ b)", "relative_intensity": 10, "raman_active": false, "kinetic_energy": "Ca 42%, Sb 33%, O 21%"}, {"frequency_cm-1": 285, "symmetry": "Bg", "relative_intensity": null, "raman_active": true, "kinetic_energy": "O 63%, Ga 35%"}, {"frequency_cm-1": 294, "symmetry": "Bu (⊥ b)", "relative_intensity": 16, "raman_active": false, "kinetic_energy": "O 64%, Ca 19%"}, {"frequency_cm-1": 298, "symmetry": "Au (∥ b)", "relative_intensity": 19, "raman_active": false, "kinetic_energy": "O 43%, Sb 36%, Ga 16%"}, {"frequency_cm-1": 312, "symmetry": "Ag", "relative_intensity": null, "raman_active": true, "kinetic_energy": "O 100%"}, {"frequency_cm-1": 322, "symmetry": "Bu (⊥ b)", "relative_intensity": 35, "raman_active": false, "kinetic_energy": "O 64%, Sb 29%"}, {"frequency_cm-1": 363, "symmetry": "Bg", "relative_intensity": null, "raman_active": true, "kinetic_energy": "O 87%"}, {"frequency_cm-1": 388, "symmetry": "Au (∥ b)", "relative_intensity": 26, "raman_active": false, "kinetic_energy": "O 81%, Sb 16%"}, {"frequency_cm-1": 416, "symmetry": "Bu (⊥ b)", "relative_intensity": 13, "raman_active": false, "kinetic_energy": "O 69%, Sb 18%"}, {"frequency_cm-1": 422, "symmetry": "Ag", "relative_intensity": null, "raman_active": true, "kinetic_energy": "O 76%, Ga 20%"}, {"frequency_cm-1": 424, "symmetry": "Bg", "relative_intensity": null, "raman_active": true, "kinetic_energy": "O 87%"}, {"frequency_cm-1": 442, "symmetry": "Au (∥ b)", "relative_intensity": 17, "raman_active": false, "kinetic_energy": "O 59%, Sb 28%"}, {"frequency_cm-1": 453, "symmetry": "Ag", "relative_intensity": null, "raman_active": true, "kinetic_energy": "O 98%"}, {"frequency_cm-1": 462, "symmetry": "Au (∥ b)", "relative_intensity": 28, "raman_active": false, "kinetic_energy": "O 75%, Sb 20%"}, {"frequency_cm-1": 471, "symmetry": "Bu (⊥ b)", "relative_intensity": 57, "raman_active": false, "kinetic_energy": "O 66%, Ga 17%, Sb 17%"}, {"frequency_cm-1": 495, "symmetry": "Bg", "relative_intensity": null, "raman_active": true, "kinetic_energy": "O 92%"}, {"frequency_cm-1": 502, "symmetry": "Au (∥ b)", "relative_intensity": 20, "raman_active": false, "kinetic_energy": "O 90%"}, {"frequency_cm-1": 507, "symmetry": "Ag", "relative_intensity": null, "raman_active": true, "kinetic_energy": "O 100%"}, {"frequency_cm-1": 643, "symmetry": "Bg", "relative_intensity": null, "raman_active": true, "kinetic_energy": "O 93%", "motion": "stretches Ga–O"}, {"frequency_cm-1": 659, "symmetry": "Bg", "relative_intensity": null, "raman_active": true, "kinetic_energy": "O 97%", "motion": "stretches Ga–O"}, {"frequency_cm-1": 665, "symmetry": "Bu (⊥ b)", "relative_intensity": 70, "raman_active": false, "kinetic_energy": "O 91%", "motion": "stretches Ga–O"}, {"frequency_cm-1": 675, "symmetry": "Ag", "relative_intensity": null, "raman_active": true, "kinetic_energy": "O 93%", "motion": "stretches Ga–O"}, {"frequency_cm-1": 692, "symmetry": "Au (∥ b)", "relative_intensity": 76, "raman_active": false, "kinetic_energy": "O 91%", "motion": "stretches Ga–O"}, {"frequency_cm-1": 710, "symmetry": "Bu (⊥ b)", "relative_intensity": 100, "raman_active": false, "kinetic_energy": "O 93%", "motion": "stretches Ga–O"}, {"frequency_cm-1": 771, "symmetry": "Bu (⊥ b)", "relative_intensity": 17, "raman_active": false, "kinetic_energy": "O 94%"}, {"frequency_cm-1": 803, "symmetry": "Au (∥ b)", "relative_intensity": 0, "raman_active": false, "kinetic_energy": "O 96%", "motion": "stretches Ga–O"}, {"frequency_cm-1": 805, "symmetry": "Ag", "relative_intensity": null, "raman_active": true, "kinetic_energy": "O 100%", "motion": "stretches Ga–O"}, {"frequency_cm-1": 832, "symmetry": "Bg", "relative_intensity": null, "raman_active": true, "kinetic_energy": "O 96%"}]}, "structure": {"cell": {"a": 6.73, "b": 9.093, "c": 7.323, "beta": 114.33}, "sites": [["Ca", "4e", 0, 0.333, 0.25], ["Ga", "4e", 0, 0.6858, 0.25], ["Sb", "4a", 0, 0, 0], ["O", "4e", 0, 0.0781, 0.25], ["O", "8f", 0.1069, 0.2011, 0.6037], ["O", "8f", 0.1917, 0.4472, 0.9219]], "relaxed_in": "r²SCAN", "starting_structure": "a calculated one from the Alexandria database"}, "ground_state": {"method": "r²SCAN", "program": "dft", "energy_above_hull_meV_per_atom": 0, "magnetic_order": "none"}, "notes_on_the_results": {"notes": ["The Born charges, as means over directions and each element's atoms, are 2.47 for Ca, 2.84 for Ga, 4.75 for Sb and −2.01 for O. A line's dipole needn't follow from the mean Born charges, since their principal values run from −3.09 to −1.30 for O."]}, "run_times": {"this_property": ["r²SCAN DFPT Γ-point phonons, permittivity and Born charges with their ground state (16 atoms, 48 k-points, further k-points of its own for the field's response): 31 s on 16 vCPUs (AMD EPYC)."]}}